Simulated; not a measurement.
{"material": "A free film of monoclinic (P2₁/c) ZrO2 with (-111) faces, 6 layers of cations thick, at its crystal's own lattice, bare, doped with 1 × (1 Ge for Zr) in the cell", "series": ["A free film of a compound in the phase monoclinic (P2₁/c) with (-111) faces, 6 layers of cations thick, at its crystal's own lattice, bare, doped with 1 × (1 Ge for the host's cation) in the cell. What changes is the compound.", "A free film of monoclinic (P2₁/c) ZrO2 with (-111) faces, 6 layers of cations thick, at its crystal's own lattice, bare, doped with 1 × (a dopant's neutral group) in the cell. What changes is the dopant.", "A free film of monoclinic (P2₁/c) ZrO2 with (-111) faces, 6 layers of cations thick, at its crystal's own lattice, with both faces ended alike, doped with 1 × (1 Ge for Zr) in the cell. What changes is the ending.", "A free film of ZrO2, 6 layers of cations thick, with 4 in each, at its crystal's own lattice, doped with 1 × (1 Ge for Zr) in the cell. What changes is the phase and its face."], "method": "Plane-wave PAW DFT in VASP 6.6.1, with static nuclei and a 600 eV cutoff, on a neutral periodic film of Zr23GeO48 with 14 Å of vacuum and a dipole correction. It was cut from the crystal's r²SCAN+rVV10 structure (indexed on a cell of 5.130, 5.234 and 5.291 Å at 90.0°, 99.1° and 90.0°), with a face of 6.760 × 7.328 Å at 63.6°. Energies are on a 1×2 k-mesh that is shifted off Γ. Levels are on a 2×2 one with Γ, which can miss a band's edge, and so are HSE06's energies, as differences from r²SCAN+rVV10's. One-shot HSE06 is HSE06's energy and levels on r²SCAN+rVV10's orbitals, without self-consistency. There is no vibrational energy, substrate or electrode. The cell has 24 cation sites, 4 in each layer, so the dopants aren't dilute. At each depth the learned potential PET-MAD, with an electrostatic term of ours, searched their sites and surroundings, from the undoped film's r²SCAN+rVV10 structure. The dopants stay in the named layers of cations, or for an anion beside them, and anything that only balances their charge may lie about a layer further. The middle is only 2 layers under a face's, so it isn't the bulk. It is both central layers, which dopants may share, so the sign of the vacuum's step there can depend on which the search took. r²SCAN+rVV10 relaxed the lowest few, with every atom free and steps from PET-MAD, and the other functionals' values are single points on the lowest that keeps the phase, or failing that the lowest. For the solution energy the undoped film takes up 1 cation of rutile GeO2 and gives off 1 cation of monoclinic ZrO2. By our own mark, a doped film keeps its phase if the bonds of the half of its cations that lie furthest from the dopants are, as vectors, within 0.16 Å of the undoped film's on average.", "known_errors": ["r²SCAN+rVV10's segregation energies, against 4 estimated from annealed surfaces (Y in ZrO2 and Al2O3, Ca in MgO and Mg in Al2O3): 143% off on average (our mark is 50%), and 3 are too large in size; 4 of 4 have the right sign. This missed our marks. Their trends across dopants, and the solution energies, are unchecked.", "The crystals' ionisation energies in HSE06, one-shot or self-consistent, against 9 from photoemission on oxides and GaN: 7% off on average (our mark is 10%), and 3 are too large in size; the changes between them are 71% off (mark 50%), and 24 of 27 go the right way. This missed our marks.", "A search with twice the effort, from another seed, found a lower form, by over 0.05 eV a cell, in 3 of 35 of the dopants' depths that keep their phase. The largest gain was 1.05 eV a cell, or 70% of their mean solution energy.", "In PBEsol, Quantum ESPRESSO's energies for each area differ from VASP's by 1.1% on average, in 82 of our bare films.", "On average over the 319 of our bare ZrO2 films that had both, one-shot HSE06 differs from self-consistent HSE06 by 0.2% in the energy for each area, +0.05 eV (+0.6%) in the ionisation energy and +0.12 eV (+2.4%) in the gap.", "A dopant's own empty level may be further off. One-shot gaps are wider than self-consistent ones by 10% in TiO2, 32% in CeO2, and within 5% of them in our other compounds that had both.", "A doped film often has several nearly tied forms, and which is lowest can change the vacuum's step by 1 eV, or as much as its whole size."], "thickness_at_the_crystal's_density_nm": 1.9, "segregation_energy_eV_per_Ge": {"about": "The film's energy with the dopants there, over that with them in its middle.", "in the top layer": {"r²SCAN+rVV10": -0.689, "r²SCAN": -0.574, "PBEsol": -0.511, "LDA": -0.504, "one-shot HSE06": -0.434, "methods_agree_on_the_sign": "yes"}, "in the second layer": {"r²SCAN+rVV10": -0.045, "r²SCAN": -0.036, "PBEsol": -0.042, "LDA": -0.05, "one-shot HSE06": -0.029, "methods_agree_on_the_sign": "too close to tell"}}, "about_the_edges": "Against the vacuum beside each face. The film's own edges are its last filled and first empty levels, wherever in the film they lie.", "the_undoped_film's_own_edges_eV": {"r²SCAN+rVV10": {"top": {"ionisation_energy": 6.85, "electron_affinity": 2.96}, "bottom": {"ionisation_energy": 6.85, "electron_affinity": 2.95}, "gap": 3.89}, "one-shot HSE06": {"top": {"ionisation_energy": 7.6, "electron_affinity": 2.52}, "bottom": {"ionisation_energy": 7.59, "electron_affinity": 2.52}, "gap": 5.08}}, "about_the_sites": "Coordinations are Hoppe's effective ones, with their weighted bond lengths, and charges are Bader's.", "with_the_dopants": {"in the top layer": {"search": "PET-MAD relaxed 178 starts, of which 0 left the phase, and r²SCAN+rVV10 relaxed 1. Of PET-MAD's starts, 4 came from the forms that like dopants or hosts take.", "r²SCAN+rVV10_change_in_the_bonds_far_from_them_A": 0.02, "that_change_in_each_layer_from_the_top_A": [0.54, 0.2, 0.08, 0.03, 0.01, 0.01], "solution_energy_eV_per_Ge": {"r²SCAN+rVV10": 0.467, "r²SCAN": 0.542, "PBEsol": 0.502, "LDA": 0.573, "one-shot HSE06": 0.673, "methods_agree_on_the_sign": "yes"}, "change_from_the_undoped_film_in_the_top's_vacuum_over_the_bottom's_eV": {"r²SCAN+rVV10": -0.13, "r²SCAN": -0.13, "PBEsol": -0.11, "LDA": -0.11}, "the_film's_own_edges_eV": {"r²SCAN+rVV10": {"top": {"ionisation_energy": 6.72, "electron_affinity": 2.83}, "bottom": {"ionisation_energy": 6.86, "electron_affinity": 2.96}, "gap": 3.89}, "one-shot HSE06": {"top": {"ionisation_energy": 7.47, "electron_affinity": 2.39}, "bottom": {"ionisation_energy": 7.61, "electron_affinity": 2.52}, "gap": 5.08}}, "r²SCAN+rVV10_sites": [{"what": "Ge", "depth_under_the_top_layer_A": 0.22, "coordination": 4.8, "bond_A": 1.854, "bader_charge_e": 2.46}]}, "in the second layer": {"search": "PET-MAD relaxed 180 starts, of which 0 left the phase, and r²SCAN+rVV10 relaxed 3. Of PET-MAD's starts, 6 came from the forms that like dopants or hosts take. The others ended +0.09 and +0.10 eV from this one.", "r²SCAN+rVV10_change_in_the_bonds_far_from_them_A": 0.04, "that_change_in_each_layer_from_the_top_A": [0.12, 0.25, 0.12, 0.06, 0.03, 0.02], "solution_energy_eV_per_Ge": {"r²SCAN+rVV10": 1.111, "r²SCAN": 1.08, "PBEsol": 0.971, "LDA": 1.027, "one-shot HSE06": 1.078, "methods_agree_on_the_sign": "yes"}, "change_from_the_undoped_film_in_the_top's_vacuum_over_the_bottom's_eV": {"r²SCAN+rVV10": -0.08, "r²SCAN": -0.08, "PBEsol": -0.07, "LDA": -0.08}, "the_film's_own_edges_eV": {"r²SCAN+rVV10": {"top": {"ionisation_energy": 6.77, "electron_affinity": 2.89}, "bottom": {"ionisation_energy": 6.85, "electron_affinity": 2.97}, "gap": 3.88}, "one-shot HSE06": {"top": {"ionisation_energy": 7.52, "electron_affinity": 2.48}, "bottom": {"ionisation_energy": 7.6, "electron_affinity": 2.55}, "gap": 5.04}}, "r²SCAN+rVV10_sites": [{"what": "Ge", "depth_under_the_top_layer_A": 2.93, "coordination": 5.5, "bond_A": 1.922, "bader_charge_e": 2.49}]}, "in the middle": {"search": "PET-MAD relaxed 181 starts, of which 0 left the phase, and r²SCAN+rVV10 relaxed 3. Of PET-MAD's starts, 7 came from the forms that like dopants or hosts take. The others ended +0.04 and +0.15 eV from this one.", "r²SCAN+rVV10_change_in_the_bonds_far_from_them_A": 0.06, "that_change_in_each_layer_from_the_top_A": [0.05, 0.06, 0.12, 0.24, 0.11, 0.06], "solution_energy_eV_per_Ge": {"r²SCAN+rVV10": 1.156, "r²SCAN": 1.116, "PBEsol": 1.013, "LDA": 1.077, "one-shot HSE06": 1.107, "methods_agree_on_the_sign": "yes"}, "change_from_the_undoped_film_in_the_top's_vacuum_over_the_bottom's_eV": {"r²SCAN+rVV10": 0.0, "r²SCAN": 0.0, "PBEsol": 0.0, "LDA": 0.0}, "the_film's_own_edges_eV": {"r²SCAN+rVV10": {"top": {"ionisation_energy": 6.82, "electron_affinity": 3.08}, "bottom": {"ionisation_energy": 6.82, "electron_affinity": 3.08}, "gap": 3.74}, "one-shot HSE06": {"top": {"ionisation_energy": 7.57, "electron_affinity": 2.67}, "bottom": {"ionisation_energy": 7.57, "electron_affinity": 2.67}, "gap": 4.9}}, "r²SCAN+rVV10_sites": [{"what": "Ge", "depth_under_the_top_layer_A": 9.59, "coordination": 5.6, "bond_A": 1.922, "bader_charge_e": 2.5}]}}, "r²SCAN+rVV10_structure_with_the_dopants_in_the_top_layer": {"cell_A": [[6.76, 0.0, 0.0], [3.255, 6.566, 0.0], [0.0, 0.0, 32.0]], "fractional_positions": {"O": "0.4523 0.8870 0.7818; 0.3569 0.5297 0.7657; 0.8676 0.0272 0.7656; 0.0132 0.3381 0.7625; 0.4713 0.2115 0.7270; 0.0176 0.6920 0.7227; 0.6469 0.6253 0.7172; 0.2781 0.9491 0.7023; 0.7852 0.2339 0.6878; 0.1420 0.3637 0.6786; 0.6879 0.9060 0.6715; 0.3689 0.5440 0.6631; 0.0909 0.9030 0.6349; 0.7909 0.5549 0.6313; 0.3487 0.0753 0.6230; 0.6910 0.2275 0.6104; 0.1105 0.5654 0.5926; 0.4543 0.7138 0.5811; 0.0121 0.2387 0.5728; 0.7006 0.8866 0.5635; 0.4199 0.2549 0.5426; 0.1053 0.9041 0.5323; 0.6603 0.4319 0.5257; 0.0117 0.5648 0.5142; 0.4148 0.9400 0.4936; 0.7640 0.0756 0.4814; 0.3212 0.5986 0.4749; 0.0067 0.2469 0.4630; 0.7288 0.6188 0.4459; 0.4118 0.2677 0.4339; 0.9702 0.7919 0.4273; 0.3253 0.9207 0.4154; 0.7126 0.3149 0.3944; 0.0723 0.4385 0.3829; 0.6278 0.9654 0.3761; 0.3150 0.6102 0.3635; 0.0349 0.9871 0.3484; 0.7220 0.6345 0.3348; 0.2760 0.1594 0.3278; 0.6336 0.2731 0.3158; 0.0284 0.6791 0.2963; 0.3774 0.8126 0.2852; 0.9316 0.3367 0.2789; 0.6094 0.9809 0.2552; 0.3406 0.3425 0.2457; 0.0415 0.0103 0.2350; 0.5751 0.5222 0.2318; 0.9529 0.6549 0.2182", "Zr": "0.2034 0.8541 0.7541; 0.7076 0.3563 0.7439; 0.6616 0.8918 0.7391; 0.4967 0.2261 0.6576; 0.0127 0.6767 0.6524; 0.4627 0.7654 0.6517; 0.9976 0.2079 0.6404; 0.8127 0.5733 0.5637; 0.3399 0.0203 0.5555; 0.7776 0.1206 0.5496; 0.3018 0.5680 0.5429; 0.1264 0.9340 0.4647; 0.6480 0.3840 0.4571; 0.0841 0.4842 0.4523; 0.6096 0.9308 0.4436; 0.4302 0.3005 0.3668; 0.9556 0.7495 0.3584; 0.3954 0.8446 0.3521; 0.9136 0.3007 0.3451; 0.2545 0.1164 0.2629; 0.7448 0.6658 0.2628; 0.6955 0.2241 0.2542; 0.2089 0.6672 0.2458", "Ge": "0.1886 0.4193 0.7367"}}, "run_times": ["a crystal's r²SCAN+rVV10 relaxation in VASP, with steps from PET-MAD (12 atoms): 274 s on 16 vCPUs (AMD EPYC).", "a search of the faces with the learned potential PET-MAD, 2 runs (72 atoms): 107 to 313 s each on 16 vCPUs (Intel Xeon).", "a film's r²SCAN+rVV10 relaxation in VASP, with steps from PET-MAD, 8 runs (72 atoms): 894 to 1,852 s each on 16 vCPUs (AMD EPYC, Intel Xeon).", "a search of the dopants' sites with the learned potential PET-MAD, 6 runs (72 atoms): 160 to 287 s each on 32 vCPUs (AMD EPYC, Intel Xeon).", "a search of the dopants' sites with the learned potential PET-MAD, 5 runs (72 atoms): 40 to 119 s each on 8 vCPUs (AMD EPYC, Intel Xeon).", "a film's single points in VASP, in r²SCAN+rVV10, r²SCAN, PBEsol and the LDA, with Bader's charges by critic2, 4 runs (72 atoms): 1,437 to 1,990 s each on 16 vCPUs (AMD EPYC, Intel Xeon).", "a film's one-shot HSE06 single point in VASP, after one in r²SCAN+rVV10, 4 runs (72 atoms): 1,086 to 1,350 s each on 32 vCPUs (AMD EPYC, Intel Xeon).", "a crystal's single points in VASP, in r²SCAN+rVV10, r²SCAN, PBEsol and the LDA, with Bader's charges by critic2, 2 runs (6 to 12 atoms): 253 s each on 8 vCPUs (AMD EPYC).", "a crystal's one-shot HSE06 single point in VASP, after one in r²SCAN+rVV10, 3 runs (6 to 12 atoms): 197 to 276 s each on 8 vCPUs (AMD EPYC).", "a crystal's r²SCAN+rVV10 relaxation in VASP, with steps from PET-MAD (6 atoms): 334 s on 8 vCPUs (AMD EPYC).", "a crystal's single points in VASP, in r²SCAN+rVV10, r²SCAN, PBEsol and the LDA, with Bader's charges by critic2 (12 atoms): 179 s on 16 vCPUs (AMD EPYC)."]}